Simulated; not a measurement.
{"series": "on hydroxylated hexagonal La₂O₃(0001), with 10.0 OH per nm²: AlL₃ binds at O–H and loses L as HL", "what_changes": "the ligand L", "about": "These values are gathered from the members' own records, and the series may have further members that aren't given here. A pair of members is compared in the methods that have both. The methods disagree on it if two put it in opposite orders, each by more than any stated margin, and it's otherwise too close to tell if one is within that margin. Signs are counted likewise. A percentage is null where the mean size is within the margin. Agreement between methods doesn't show that they're right.", "quantities": [{"quantity": "the barrier from the lowest earlier minimum on the surface to the saddle, in eV", "methods_and_checks": ["Plane-wave PAW DFT on slabs in the DFT code, with no zero-point terms. A learned potential proposed the structures, r²SCAN+rVV10 converged them, and any other method is a single point on those. This sort of step missed our check against measurements. Against 4 measured apparent activation energies, of silanes with silica's OH and of water with Al–CH₃, with zero-point terms added, r²SCAN+rVV10 was off by 0.27 eV on average (31% of their mean size), and too low in 2. On the same structures the error was 0.26 eV (30%) in HSE06-D3(BJ), 0.28 eV (33%) in rev-vdW-DF2, 0.48 eV (56%) in RPBE. Of 5 differences over 0.3 eV between those cases, r²SCAN+rVV10 had the right sign in 3, and was off by 0.45 eV (55%) on average. One reference was measured in supercritical CO₂, and one is our slope through two measured rates. No barrier of a metal precursor, or on a nitride, was checked. As a rough test of energies, one molecule's ligand exchanges in r²SCAN+rVV10 released this share of a whole cycle's measured heat, which includes the film's condensation: 72% for Al₂O₃. RPBE has no dispersion term, so can put a state that dispersion binds, as it does a large adsorbed molecule, far too high. The methods' agreement is therefore also counted without it."], "members": [{"member": "Cl (monomer)", "note": "Its own record lists a doubt. Its barrier is out of a deeper well, in which a ligand has passed to the surface. Its saddle is very loose, or another motion's.", "r²SCAN+rVV10": 1.36, "HSE06-D3(BJ)": 1.43, "rev-vdW-DF2": 1.26, "RPBE": 1.18, "ωB97M-V": 1.34}, {"member": "Et (monomer)", "r²SCAN+rVV10": 0.55, "HSE06-D3(BJ)": 0.59, "rev-vdW-DF2": 0.59, "RPBE": 0.82, "ωB97M-V": 0.65}], "agreement": {"margin": 0.03, "all methods but RPBE": {"on_each_member's_sign": {"agree": 2, "disagree": 0}, "on_each_pair's_order": {"agree": 1, "disagree": 0}}, "all methods": {"on_each_member's_sign": {"agree": 2, "disagree": 0}, "on_each_pair's_order": {"agree": 1, "disagree": 0}}, "HSE06-D3(BJ) against r²SCAN+rVV10": {"on_each_member's_sign": {"agree": 2, "disagree": 0}, "on_each_pair's_order": {"agree": 1, "disagree": 0}, "mean_difference": 0.055, "mean_absolute_difference_as_percent_of_the_mean_size": 5.8, "mean_absolute_difference_in_changes_between_members_as_percent_of_their_mean_size": 3.7}, "rev-vdW-DF2 against r²SCAN+rVV10": {"on_each_member's_sign": {"agree": 2, "disagree": 0}, "on_each_pair's_order": {"agree": 1, "disagree": 0}, "mean_difference": -0.03, "mean_absolute_difference_as_percent_of_the_mean_size": 7.3, "mean_absolute_difference_in_changes_between_members_as_percent_of_their_mean_size": 17.3}, "ωB97M-V against r²SCAN+rVV10": {"on_each_member's_sign": {"agree": 2, "disagree": 0}, "on_each_pair's_order": {"agree": 1, "disagree": 0}, "mean_difference": 0.04, "mean_absolute_difference_as_percent_of_the_mean_size": 6.3, "mean_absolute_difference_in_changes_between_members_as_percent_of_their_mean_size": 14.8}, "RPBE against r²SCAN+rVV10": {"on_each_member's_sign": {"agree": 2, "disagree": 0}, "on_each_pair's_order": {"agree": 1, "disagree": 0}, "mean_difference": 0.045, "mean_absolute_difference_as_percent_of_the_mean_size": 23.6, "mean_absolute_difference_in_changes_between_members_as_percent_of_their_mean_size": 55.6}}}, {"quantity": "the largest rise on the whole way from the reactants to the products, any desorption included, in eV", "methods_and_checks": ["Plane-wave PAW DFT on slabs in the DFT code, with no zero-point terms. A learned potential proposed the structures, r²SCAN+rVV10 converged them, and any other method is a single point on those. This sort of step missed our check against measurements. Against 4 measured apparent activation energies, of silanes with silica's OH and of water with Al–CH₃, with zero-point terms added, r²SCAN+rVV10 was off by 0.27 eV on average (31% of their mean size), and too low in 2. On the same structures the error was 0.26 eV (30%) in HSE06-D3(BJ), 0.28 eV (33%) in rev-vdW-DF2, 0.48 eV (56%) in RPBE. Of 5 differences over 0.3 eV between those cases, r²SCAN+rVV10 had the right sign in 3, and was off by 0.45 eV (55%) on average. One reference was measured in supercritical CO₂, and one is our slope through two measured rates. No barrier of a metal precursor, or on a nitride, was checked. As a rough test of energies, one molecule's ligand exchanges in r²SCAN+rVV10 released this share of a whole cycle's measured heat, which includes the film's condensation: 72% for Al₂O₃. RPBE has no dispersion term, so can put a state that dispersion binds, as it does a large adsorbed molecule, far too high. The methods' agreement is therefore also counted without it."], "members": [{"member": "Cl (monomer)", "note": "Its own record lists a doubt. Its barrier is out of a deeper well, in which a ligand has passed to the surface.", "r²SCAN+rVV10": 1.8, "HSE06-D3(BJ)": 1.89, "rev-vdW-DF2": 1.62, "RPBE": 1.18, "ωB97M-V": 1.74}, {"member": "Et (monomer)", "r²SCAN+rVV10": 0.55, "HSE06-D3(BJ)": 0.59, "rev-vdW-DF2": 0.59, "RPBE": 0.82, "ωB97M-V": 0.65}], "agreement": {"margin": 0.03, "all methods but RPBE": {"on_each_member's_sign": {"agree": 2, "disagree": 0}, "on_each_pair's_order": {"agree": 1, "disagree": 0}}, "all methods": {"on_each_member's_sign": {"agree": 2, "disagree": 0}, "on_each_pair's_order": {"agree": 1, "disagree": 0}}, "HSE06-D3(BJ) against r²SCAN+rVV10": {"on_each_member's_sign": {"agree": 2, "disagree": 0}, "on_each_pair's_order": {"agree": 1, "disagree": 0}, "mean_difference": 0.065, "mean_absolute_difference_as_percent_of_the_mean_size": 5.5, "mean_absolute_difference_in_changes_between_members_as_percent_of_their_mean_size": 4.0}, "rev-vdW-DF2 against r²SCAN+rVV10": {"on_each_member's_sign": {"agree": 2, "disagree": 0}, "on_each_pair's_order": {"agree": 1, "disagree": 0}, "mean_difference": -0.07, "mean_absolute_difference_as_percent_of_the_mean_size": 9.4, "mean_absolute_difference_in_changes_between_members_as_percent_of_their_mean_size": 17.6}, "ωB97M-V against r²SCAN+rVV10": {"on_each_member's_sign": {"agree": 2, "disagree": 0}, "on_each_pair's_order": {"agree": 1, "disagree": 0}, "mean_difference": 0.02, "mean_absolute_difference_as_percent_of_the_mean_size": 6.8, "mean_absolute_difference_in_changes_between_members_as_percent_of_their_mean_size": 12.8}, "RPBE against r²SCAN+rVV10": {"on_each_member's_sign": {"agree": 2, "disagree": 0}, "on_each_pair's_order": {"agree": 1, "disagree": 0}, "mean_difference": -0.175, "mean_absolute_difference_as_percent_of_the_mean_size": 37.9, "mean_absolute_difference_in_changes_between_members_as_percent_of_their_mean_size": 71.2}}}, {"quantity": "the saddle's energy from the gas, in eV", "methods_and_checks": ["Plane-wave PAW DFT on slabs in the DFT code, with no zero-point terms. A learned potential proposed the structures, r²SCAN+rVV10 converged them, and any other method is a single point on those. This sort of step missed our check against measurements. Against 4 measured apparent activation energies, of silanes with silica's OH and of water with Al–CH₃, with zero-point terms added, r²SCAN+rVV10 was off by 0.27 eV on average (31% of their mean size), and too low in 2. On the same structures the error was 0.26 eV (30%) in HSE06-D3(BJ), 0.28 eV (33%) in rev-vdW-DF2, 0.48 eV (56%) in RPBE. Of 5 differences over 0.3 eV between those cases, r²SCAN+rVV10 had the right sign in 3, and was off by 0.45 eV (55%) on average. One reference was measured in supercritical CO₂, and one is our slope through two measured rates. No barrier of a metal precursor, or on a nitride, was checked. As a rough test of energies, one molecule's ligand exchanges in r²SCAN+rVV10 released this share of a whole cycle's measured heat, which includes the film's condensation: 72% for Al₂O₃. RPBE has no dispersion term, so can put a state that dispersion binds, as it does a large adsorbed molecule, far too high. The methods' agreement is therefore also counted without it."], "members": [{"member": "Cl (monomer)", "note": "Its own record lists a doubt. Its barrier is out of a deeper well, in which a ligand has passed to the surface. Its saddle is very loose, or another motion's.", "r²SCAN+rVV10": -2.86, "HSE06-D3(BJ)": -3.08, "rev-vdW-DF2": -2.59, "RPBE": -1.59, "ωB97M-V": -2.85}, {"member": "Et (monomer)", "r²SCAN+rVV10": -1.9, "HSE06-D3(BJ)": -2.06, "rev-vdW-DF2": -1.53, "RPBE": -0.01, "ωB97M-V": -1.81}], "agreement": {"margin": 0.03, "all methods but RPBE": {"on_each_member's_sign": {"agree": 2, "disagree": 0}, "on_each_pair's_order": {"agree": 1, "disagree": 0}}, "all methods": {"on_each_member's_sign": {"agree": 1, "disagree": 0, "too_close_to_tell": 1}, "on_each_pair's_order": {"agree": 1, "disagree": 0}}, "HSE06-D3(BJ) against r²SCAN+rVV10": {"on_each_member's_sign": {"agree": 2, "disagree": 0}, "on_each_pair's_order": {"agree": 1, "disagree": 0}, "mean_difference": -0.19, "mean_absolute_difference_as_percent_of_the_mean_size": 8.0, "mean_absolute_difference_in_changes_between_members_as_percent_of_their_mean_size": 6.3}, "rev-vdW-DF2 against r²SCAN+rVV10": {"on_each_member's_sign": {"agree": 2, "disagree": 0}, "on_each_pair's_order": {"agree": 1, "disagree": 0}, "mean_difference": 0.32, "mean_absolute_difference_as_percent_of_the_mean_size": 13.4, "mean_absolute_difference_in_changes_between_members_as_percent_of_their_mean_size": 10.4}, "ωB97M-V against r²SCAN+rVV10": {"on_each_member's_sign": {"agree": 2, "disagree": 0}, "on_each_pair's_order": {"agree": 1, "disagree": 0}, "mean_difference": 0.05, "mean_absolute_difference_as_percent_of_the_mean_size": 2.1, "mean_absolute_difference_in_changes_between_members_as_percent_of_their_mean_size": 8.3}, "RPBE against r²SCAN+rVV10": {"on_each_member's_sign": {"agree": 1, "disagree": 0, "too_close_to_tell": 1}, "on_each_pair's_order": {"agree": 1, "disagree": 0}, "mean_difference": 1.58, "mean_absolute_difference_as_percent_of_the_mean_size": 66.4, "mean_absolute_difference_in_changes_between_members_as_percent_of_their_mean_size": 64.6}}}, {"quantity": "the adsorption energy, in eV", "methods_and_checks": ["Plane-wave PAW DFT on slabs in the DFT code, with no zero-point terms. A learned potential proposed the structures, r²SCAN+rVV10 converged them, and any other method is a single point on those. This sort of step missed our check against measurements. Against 4 measured apparent activation energies, of silanes with silica's OH and of water with Al–CH₃, with zero-point terms added, r²SCAN+rVV10 was off by 0.27 eV on average (31% of their mean size), and too low in 2. On the same structures the error was 0.26 eV (30%) in HSE06-D3(BJ), 0.28 eV (33%) in rev-vdW-DF2, 0.48 eV (56%) in RPBE. Of 5 differences over 0.3 eV between those cases, r²SCAN+rVV10 had the right sign in 3, and was off by 0.45 eV (55%) on average. One reference was measured in supercritical CO₂, and one is our slope through two measured rates. No barrier of a metal precursor, or on a nitride, was checked. As a rough test of energies, one molecule's ligand exchanges in r²SCAN+rVV10 released this share of a whole cycle's measured heat, which includes the film's condensation: 72% for Al₂O₃. RPBE has no dispersion term, so can put a state that dispersion binds, as it does a large adsorbed molecule, far too high. The methods' agreement is therefore also counted without it."], "members": [{"member": "Cl (monomer)", "note": "Its own record lists a doubt. In its adsorbed state a bond of the surface's own has already changed. Its barrier is out of a deeper well, in which a ligand has passed to the surface.", "r²SCAN+rVV10": -4.06, "HSE06-D3(BJ)": -4.31, "rev-vdW-DF2": -3.6, "RPBE": -2.17, "ωB97M-V": -4.16}, {"member": "Et (monomer)", "r²SCAN+rVV10": -2.46, "HSE06-D3(BJ)": -2.65, "rev-vdW-DF2": -2.11, "RPBE": -0.83, "ωB97M-V": -2.46}], "agreement": {"margin": 0.03, "all methods but RPBE": {"on_each_member's_sign": {"agree": 2, "disagree": 0}, "on_each_pair's_order": {"agree": 1, "disagree": 0}}, "all methods": {"on_each_member's_sign": {"agree": 2, "disagree": 0}, "on_each_pair's_order": {"agree": 1, "disagree": 0}}, "HSE06-D3(BJ) against r²SCAN+rVV10": {"on_each_member's_sign": {"agree": 2, "disagree": 0}, "on_each_pair's_order": {"agree": 1, "disagree": 0}, "mean_difference": -0.22, "mean_absolute_difference_as_percent_of_the_mean_size": 6.7, "mean_absolute_difference_in_changes_between_members_as_percent_of_their_mean_size": 3.8}, "rev-vdW-DF2 against r²SCAN+rVV10": {"on_each_member's_sign": {"agree": 2, "disagree": 0}, "on_each_pair's_order": {"agree": 1, "disagree": 0}, "mean_difference": 0.405, "mean_absolute_difference_as_percent_of_the_mean_size": 12.4, "mean_absolute_difference_in_changes_between_members_as_percent_of_their_mean_size": 6.9}, "ωB97M-V against r²SCAN+rVV10": {"on_each_member's_sign": {"agree": 2, "disagree": 0}, "on_each_pair's_order": {"agree": 1, "disagree": 0}, "mean_difference": -0.05, "mean_absolute_difference_as_percent_of_the_mean_size": 1.5, "mean_absolute_difference_in_changes_between_members_as_percent_of_their_mean_size": 6.3}, "RPBE against r²SCAN+rVV10": {"on_each_member's_sign": {"agree": 2, "disagree": 0}, "on_each_pair's_order": {"agree": 1, "disagree": 0}, "mean_difference": 1.76, "mean_absolute_difference_as_percent_of_the_mean_size": 54.0, "mean_absolute_difference_in_changes_between_members_as_percent_of_their_mean_size": 16.2}}}, {"quantity": "the reaction energy, in eV", "methods_and_checks": ["Plane-wave PAW DFT on slabs in the DFT code, with no zero-point terms. A learned potential proposed the structures, r²SCAN+rVV10 converged them, and any other method is a single point on those. This sort of step missed our check against measurements. Against 4 measured apparent activation energies, of silanes with silica's OH and of water with Al–CH₃, with zero-point terms added, r²SCAN+rVV10 was off by 0.27 eV on average (31% of their mean size), and too low in 2. On the same structures the error was 0.26 eV (30%) in HSE06-D3(BJ), 0.28 eV (33%) in rev-vdW-DF2, 0.48 eV (56%) in RPBE. Of 5 differences over 0.3 eV between those cases, r²SCAN+rVV10 had the right sign in 3, and was off by 0.45 eV (55%) on average. One reference was measured in supercritical CO₂, and one is our slope through two measured rates. No barrier of a metal precursor, or on a nitride, was checked. As a rough test of energies, one molecule's ligand exchanges in r²SCAN+rVV10 released this share of a whole cycle's measured heat, which includes the film's condensation: 72% for Al₂O₃. RPBE has no dispersion term, so can put a state that dispersion binds, as it does a large adsorbed molecule, far too high. The methods' agreement is therefore also counted without it."], "members": [{"member": "Cl (monomer)", "note": "Its own record lists a doubt. Its barrier is out of a deeper well, in which a ligand has passed to the surface.", "r²SCAN+rVV10": -2.43, "HSE06-D3(BJ)": -2.61, "rev-vdW-DF2": -2.23, "RPBE": -1.65, "ωB97M-V": -2.44}, {"member": "Et (monomer)", "note": "In RPBE another of its products lies lower.", "r²SCAN+rVV10": -3.55, "HSE06-D3(BJ)": -3.66, "rev-vdW-DF2": -3.24, "RPBE": -2.26, "ωB97M-V": -3.5}], "agreement": {"margin": 0.03, "all methods but RPBE": {"on_each_member's_sign": {"agree": 2, "disagree": 0}, "on_each_pair's_order": {"agree": 1, "disagree": 0}}, "all methods": {"on_each_member's_sign": {"agree": 2, "disagree": 0}, "on_each_pair's_order": {"agree": 1, "disagree": 0}}, "HSE06-D3(BJ) against r²SCAN+rVV10": {"on_each_member's_sign": {"agree": 2, "disagree": 0}, "on_each_pair's_order": {"agree": 1, "disagree": 0}, "mean_difference": -0.145, "mean_absolute_difference_as_percent_of_the_mean_size": 4.8, "mean_absolute_difference_in_changes_between_members_as_percent_of_their_mean_size": 6.2}, "rev-vdW-DF2 against r²SCAN+rVV10": {"on_each_member's_sign": {"agree": 2, "disagree": 0}, "on_each_pair's_order": {"agree": 1, "disagree": 0}, "mean_difference": 0.255, "mean_absolute_difference_as_percent_of_the_mean_size": 8.5, "mean_absolute_difference_in_changes_between_members_as_percent_of_their_mean_size": 9.8}, "ωB97M-V against r²SCAN+rVV10": {"on_each_member's_sign": {"agree": 2, "disagree": 0}, "on_each_pair's_order": {"agree": 1, "disagree": 0}, "mean_difference": 0.02, "mean_absolute_difference_as_percent_of_the_mean_size": 1.0, "mean_absolute_difference_in_changes_between_members_as_percent_of_their_mean_size": 5.4}, "RPBE against r²SCAN+rVV10": {"on_each_member's_sign": {"agree": 2, "disagree": 0}, "on_each_pair's_order": {"agree": 1, "disagree": 0}, "mean_difference": 1.04, "mean_absolute_difference_as_percent_of_the_mean_size": 34.6, "mean_absolute_difference_in_changes_between_members_as_percent_of_their_mean_size": 45.5}}}]}